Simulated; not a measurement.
{"material": "amorphous LaAlO₃", "defect": "C in place of O", "method": "These results are calculated by density functional theory, in the hybrid HSE06 unless a key names another functional. The film is modelled by 6 periodic cells, with no surface, which were chosen from 8 for a low energy and a wide gap. First the learned potential PET-MAD-S 1.6 quenched them from the melt at about 60 K/ps, with springs to keep hot anions from pairing. r²SCAN then aged each by keeping whichever of over 100 local disturbances lowered it, and r²SCAN+rVV10 relaxed it to zero stress. Plain r²SCAN then relaxed its atoms once more. Each site is a random O atom of a cell. The film only relaxes about the defect, and isn't melted or annealed with it, so an impurity that was there during growth may be bonded otherwise. Our plane-wave PAW DFT code relaxed each charge at fixed volume and spin, first in r²SCAN (500 eV) from distorted starts and from the neighbouring charges' structures, and then in HSE06 (450 eV) from the best of those, at the k-point (¼, ¼, ¼), with Γ too for the band edges. Spin–orbit coupling and zero-point motion are left out. Charged cells have Kumagai and Oba's correction, and vertical levels that of Gake et al., both in our own code, with the film's dielectric constants from perturbation theory in r²SCAN, at Γ in one to three of its cells.", "known_error": "In our tests, mostly on vacancies, H and main-group guests in oxides and nitrides, a site's thermodynamic level in HSE06 moved by 0.05 eV in VASP at the same structures (root mean square), by 0.2 in a cell four times as large, and by 0.2 with 60% more starts, which moved a mean of six sites by 0.1. Most hardly moved, and a few by 1 eV or more. Those starts moved HSE06's vertical levels by 0.4 eV, and formation energies in both HSE06 and r²SCAN by 0.2, apart from two sites in Si₃N₄. Where we compared them, HSE06's gaps of such cells lay from about 1.5 eV under measured ones (SiO₂ and AlN) to about 1 over (Nb₂O₅), so whether a level near an edge is in a real film's gap isn't settled.", "check_against_measurements": "In HSE06, eleven vertical levels in amorphous oxides were 0.9 eV from measured absorption, photoemission and detrapping energies (root mean square), which misses our bar of 0.6, though an absorption also has the attraction that these leave out. The error in a change was 1.2 eV, against 2.1 for predicting none. HSE06's thermodynamic levels in two silicate glasses failed against redox potentials in melts: under 80% of pairs were in order, and changes were worse than predicting none. A melt compensates each charge and these cells don't, and the errors follow the defect's charge, by about 1 eV for each unit.", "definitions": "A level is the Fermi level at which two relaxed charges are equal in energy, whatever barrier lies between them. A vertical level keeps the atoms of its first charge, and has no attraction between electron and hole. Each method's edges are its own highest filled and lowest empty levels of the same cell with nothing added. They can be tail states, and they and the film's own traps can lie on the miscoordinated atoms that a fast quench leaves. U is the level at which a charge gains an electron less that at which it loses one. It is given only at sites where every carrier is on or beside the defect, so its mean needn't be the difference of the mean levels. A carrier counts as spread if under about half of it lies in a sphere of 15 atoms' volume. So small a cell can't hold a shallow, hydrogen-like state. A state with no unpaired electron is spin-restricted. Each method has its own state of each charge, which is the lowest that it found, except that one with a spread carrier has to be 0.7 eV lower to count, and one with a carrier trapped elsewhere 0.5 eV. Charges that weren't tried can be lower, as the film itself can trap further carriers. A bond is any contact within 0.45 Å of the covalent radii's sum that no third atom bridges at over 80°. Formation energies have the Fermi level at the method's own valence edge, and exchange atoms with graphite and O₂ molecules. They leave out what the glass itself gained, where undoing the defect shows a gain. An atom's spin or share is that in its Voronoi cell.", "charges_tried": ["+2", "+1", "0", "−1", "−2"], "site": "5 of 6", "place_angstrom": [11.29, 6.51, 10.73], "bonds_of_the_O_that_was_there_in_r2scan": "La at 2.30, La at 2.31, La at 2.44, La at 2.50 Å", "the_host_cells_atoms_by_number_of_bonds_in_r2scan": {"Al": {"4": 17, "5": 4}, "La": {"5": 2, "6": 3, "7": 13, "8": 3}, "O": {"3": 23, "4": 38, "5": 2}}, "structure_before_relaxing_made_from_the_r2scan_host": {"lattice_angstrom": [[12.096, -0.073, 0.108], [-0.079, 11.02, -0.047], [0.104, -0.046, 11.244]], "positions_angstrom": {"Al1": [0.77, 8.32, 5.55], "Al2": [2.89, 8.77, 4.11], "Al3": [4.6, 5.72, 1.09], "Al4": [5.71, 1.34, 2.55], "Al5": [9.34, 0.6, 2.74], "Al6": [5.94, 9.63, 8.11], "Al7": [11.64, 0.06, 6.78], "Al8": [9.26, 5.46, 4.61], "Al9": [7.1, 4.08, 8.03], "Al10": [11.42, 5.72, 6.35], "Al11": [1.93, 6.3, 7.54], "Al12": [6.08, 7.78, 10.46], "Al13": [5.08, 6.49, 6.6], "Al14": [11.59, 6.5, 3.32], "Al15": [3.02, 8.82, 7.15], "Al16": [7.51, 5.33, 10.33], "Al17": [8.92, 10.6, 7.87], "Al18": [7.37, 9.77, 1.69], "Al19": [12.08, 1.27, 9.54], "Al20": [9.85, -0.16, 10.96], "Al21": [2.77, 9.16, 10.23], "La22": [2.31, 1.0, 4.18], "La23": [10.64, 4.57, 9.66], "La24": [2.7, 2.01, 0.45], "La25": [9.86, 9.1, 4.39], "La26": [9.48, 7.28, 0.85], "La27": [8.74, 2.22, 5.39], "La28": [1.43, 6.04, 11.43], "La29": [11.6, 3.18, 2.11], "La30": [7.63, 3.83, 2.19], "La31": [2.76, 5.39, 3.71], "La32": [8.23, 7.25, 7.61], "La33": [3.66, 0.78, 8.26], "La34": [4.22, 4.38, 9.4], "La35": [6.47, 6.92, 3.92], "La36": [6.75, 1.45, 10.27], "La37": [4.19, 9.48, 1.5], "La38": [0.3, 10.07, 1.31], "La39": [5.9, 10.49, 5.09], "La40": [1.32, 3.11, 7.17], "La41": [5.02, 3.24, 5.57], "La42": [11.62, 8.39, 9.1], "O43": [11.49, 2.68, 8.63], "O44": [7.3, 10.29, 7.16], "O45": [4.6, 9.65, 7.0], "O46": [2.32, 9.49, 5.63], "O47": [11.35, 8.01, 2.48], "O48": [9.45, 2.34, 2.91], "O49": [8.75, 7.04, 5.16], "O50": [3.62, 3.14, 7.52], "O51": [7.16, 2.69, 7.01], "O52": [4.24, 8.27, 10.6], "O53": [6.11, 10.66, 2.53], "O54": [11.71, 9.58, 5.78], "O55": [2.76, 3.28, 4.66], "O56": [4.47, 2.16, 10.04], "O57": [4.62, 8.75, 3.91], "O58": [11.27, 0.91, 11.1], "O59": [-0.23, -0.1, 8.42], "O60": [3.54, 6.91, 1.84], "O61": [8.41, 5.06, 8.61], "O62": [12.29, 3.92, 11.41], "O63": [4.32, 0.97, 5.65], "O64": [11.53, 6.98, 5.07], "O65": [2.51, 9.65, 8.6], "O66": [7.77, 4.57, 4.43], "O67": [1.98, 5.44, 9.04], "O68": [6.65, 3.78, 9.73], "O69": [1.1, 1.65, 2.17], "O70": [12.77, 1.2, 6.09], "O71": [5.56, -0.17, 9.3], "O72": [1.31, 8.35, 10.8], "O73": [10.83, -0.25, 2.89], "O74": [5.66, 6.04, -0.34], "O75": [2.19, 9.79, 2.88], "O76": [5.73, 5.24, 2.34], "O77": [1.04, 5.3, 6.37], "O78": [2.63, 10.62, 0.06], "O79": [8.4, 11.07, 4.15], "O80": [8.85, 0.26, 9.56], "O81": [6.43, 9.0, 0.47], "O82": [10.46, 9.27, 11.1], "O83": [8.1, 8.48, 2.64], "O84": [10.34, 4.51, 5.63], "O85": [10.87, 6.28, 7.9], "O86": [10.03, 5.63, 3.01], "O87": [1.72, 1.71, 9.43], "O88": [9.61, 9.0, 7.96], "O89": [6.29, 7.61, 6.07], "O90": [1.84, 7.41, 4.37], "O91": [8.64, 4.79, 0.24], "O92": [3.54, 7.05, 7.26], "O93": [5.81, 5.16, 7.52], "O94": [4.0, 1.18, 2.36], "O95": [3.38, 4.54, 0.5], "O96": [6.25, 8.08, 8.74], "O97": [9.91, 0.51, 6.69], "O98": [7.94, 7.06, 10.34], "O99": [1.18, 7.84, 7.22], "O100": [4.66, 5.67, 5.09], "O101": [8.62, 0.02, 1.17], "O102": [6.44, 2.14, 1.2], "O103": [12.73, 5.33, 2.68], "O104": [6.43, 2.05, 4.0], "C105": [11.29, 6.51, 10.73]}}, "gap_in_hse06_ev": 5.19, "gap_in_r2scan_ev": 4.09, "levels": [{"charges": "+2/+1", "above_valence_edge_in_hse06_ev": 3.14, "below_conduction_edge_in_hse06_ev": 2.05, "above_valence_edge_in_r2scan_ev": 2.33}, {"charges": "+1/0", "above_valence_edge_in_hse06_ev": 3.4, "below_conduction_edge_in_hse06_ev": 1.8, "above_valence_edge_in_r2scan_ev": 2.7}, {"charges": "0/−1", "above_valence_edge_in_hse06_ev": 4.58, "below_conduction_edge_in_hse06_ev": 0.62, "above_valence_edge_in_r2scan_ev": 3.59}, {"charges": "−1/−2", "above_valence_edge_in_hse06_ev": 3.79, "below_conduction_edge_in_hse06_ev": 1.41, "above_valence_edge_in_r2scan_ev": 3.12}, {"charges": "0/−2", "above_valence_edge_in_hse06_ev": 4.18, "below_conduction_edge_in_hse06_ev": 1.01, "above_valence_edge_in_r2scan_ev": 3.36}], "vertical_levels": [{"from_charge": "+2", "to_charge": "+1", "above_valence_edge_in_hse06_ev": 4.42, "below_conduction_edge_in_hse06_ev": 0.77}, {"from_charge": "+1", "to_charge": "+2", "above_valence_edge_in_hse06_ev": 1.95, "below_conduction_edge_in_hse06_ev": 3.24}, {"from_charge": "+1", "to_charge": "0", "above_valence_edge_in_hse06_ev": 4.66, "below_conduction_edge_in_hse06_ev": 0.54}, {"from_charge": "0", "to_charge": "+1", "above_valence_edge_in_hse06_ev": 2.09, "below_conduction_edge_in_hse06_ev": 3.1}, {"from_charge": "−1", "to_charge": "0", "above_valence_edge_in_hse06_ev": 2.25, "below_conduction_edge_in_hse06_ev": 2.94}, {"from_charge": "−1", "to_charge": "−2", "above_valence_edge_in_hse06_ev": 5.13, "below_conduction_edge_in_hse06_ev": 0.06}, {"from_charge": "−2", "to_charge": "−1", "above_valence_edge_in_hse06_ev": 2.84, "below_conduction_edge_in_hse06_ev": 2.35}], "u_by_charge_in_hse06_ev": {"+1": 0.25, "0": 1.18, "−1": -0.79}, "gained_by_the_glass_itself_in_r2scan_ev": 0.12, "states_in_hse06": [{"charge": "+2", "unpaired_electrons": 2, "carriers": "on or beside the defect", "lowest_of_the_charges_tried_at_fermi_levels": "below 3.14 eV", "formation_energy_in_r2scan_ev": 3.01, "correction_included_in_hse06_ev": 0.38, "bonds_of_the_added_C": "O at 1.29, La at 2.59, La at 2.65, La at 2.67 Å", "new_bonds_between_anions": ["O62–C105 at 1.29 Å"], "atoms_with_most_spin": [{"atom": "C105", "spin": 1.19}, {"atom": "O62", "spin": 0.36, "from_the_added_atom_angstrom": 1.3, "bonds": "C at 1.29, La at 2.50, La at 2.65 Å"}], "other_minima": [{"uncorrected_energy_over_this_in_hse06_ev": 0.29, "unpaired_electrons": 0}], "unpaired_electrons_tried_in_either_method": [0, 2], "starts": {"HSE06": 2, "r²SCAN": 18}, "largest_force_ev_per_angstrom": 0.041, "relaxed_positions_of_atoms_that_moved_over_0.15_angstrom": {"Al8": [9.37, 5.37, 4.68], "Al9": [7.13, 4.07, 7.88], "Al10": [11.58, 5.75, 6.3], "Al12": [5.66, 7.91, 10.45], "Al16": [7.38, 5.44, 10.61], "Al20": [9.82, -0.31, 10.95], "Al21": [2.56, 9.26, 10.2], "La23": [10.19, 4.51, 9.12], "La26": [9.57, 7.11, 0.95], "La27": [8.59, 2.16, 5.46], "La28": [1.72, 6.21, 11.47], "La29": [11.58, 3.33, 2.51], "La30": [7.49, 3.7, 2.35], "La42": [11.56, 8.54, 8.91], "O51": [6.85, 2.55, 7.08], "O52": [3.97, 8.3, 10.58], "O58": [11.3, 0.68, 11.06], "O60": [3.45, 6.89, 1.69], "O61": [8.64, 4.72, 7.43], "O62": [12.05, 4.16, 11.44], "O66": [7.89, 4.44, 4.5], "O67": [2.1, 5.53, 9.13], "O68": [7.17, 3.92, 9.68], "O69": [1.09, 1.89, 2.16], "O72": [1.12, 8.35, 10.69], "O76": [5.48, 5.15, 2.5], "O78": [2.46, 10.63, 0.11], "O81": [6.35, 8.81, 0.49], "O82": [10.37, 9.07, 11.0], "O84": [10.68, 4.47, 5.5], "O86": [10.17, 5.59, 3.09], "O88": [9.59, 8.99, 7.76], "O91": [7.98, 5.34, 0.93], "O93": [5.84, 5.25, 7.66], "O94": [4.0, 1.05, 2.27], "O96": [6.36, 8.11, 8.88], "O98": [8.62, 6.39, 9.84], "C105": [11.31, 5.22, 11.42]}}, {"charge": "+1", "unpaired_electrons": 1, "carriers": "on or beside the defect", "lowest_of_the_charges_tried_at_fermi_levels": "above 3.14 eV and below 3.40 eV", "formation_energy_in_r2scan_ev": 5.33, "correction_included_in_hse06_ev": 0.07, "bonds_of_the_added_C": "O at 1.36, La at 2.54, La at 2.55 Å", "new_bonds_between_anions": ["O62–C105 at 1.36 Å"], "atoms_with_most_spin": [{"atom": "C105", "spin": 0.61}, {"atom": "O62", "spin": 0.17, "from_the_added_atom_angstrom": 1.4, "bonds": "C at 1.36, La at 2.39, La at 2.41 Å"}], "other_minima": [{"uncorrected_energy_over_this_in_hse06_ev": 1.06, "unpaired_electrons": 3, "carriers": "some trapped elsewhere in the film"}], "unpaired_electrons_tried_in_either_method": [1, 3], "starts": {"HSE06": 2, "r²SCAN": 22}, "largest_force_ev_per_angstrom": 0.042, "relaxed_positions_of_atoms_that_moved_over_0.15_angstrom": {"Al8": [9.39, 5.37, 4.68], "Al10": [11.57, 5.74, 6.34], "Al12": [5.66, 7.93, 10.44], "Al14": [11.79, 6.53, 3.4], "Al16": [7.37, 5.47, 10.66], "Al18": [7.36, 9.62, 1.67], "Al20": [9.82, -0.33, 10.96], "Al21": [2.55, 9.28, 10.2], "La23": [10.24, 4.51, 9.21], "La26": [9.67, 6.98, 0.96], "La28": [1.66, 6.18, 11.44], "La29": [11.51, 3.42, 2.27], "La30": [7.49, 3.69, 2.35], "La31": [2.91, 5.43, 3.71], "La42": [11.54, 8.49, 8.96], "O51": [6.88, 2.56, 7.12], "O52": [3.97, 8.34, 10.56], "O58": [11.29, 0.68, 11.08], "O60": [3.44, 6.91, 1.68], "O61": [8.66, 4.73, 7.5], "O62": [12.34, 4.16, 11.38], "O66": [7.9, 4.44, 4.5], "O67": [2.13, 5.51, 9.09], "O68": [7.15, 3.94, 9.74], "O69": [1.09, 1.89, 2.14], "O72": [1.12, 8.38, 10.67], "O74": [5.59, 6.19, -0.37], "O76": [5.42, 5.14, 2.51], "O78": [2.45, 10.65, 0.11], "O81": [6.34, 8.83, 0.5], "O82": [10.38, 9.06, 11.03], "O84": [10.64, 4.46, 5.57], "O86": [10.23, 5.6, 3.13], "O88": [9.59, 8.97, 7.76], "O91": [7.84, 5.47, 1.04], "O93": [5.86, 5.26, 7.67], "O94": [4.0, 1.05, 2.26], "O96": [6.38, 8.11, 8.89], "O98": [8.65, 6.37, 9.91], "O103": [12.89, 5.34, 2.73], "C105": [11.33, 5.07, 11.46]}}, {"charge": "0", "unpaired_electrons": 0, "carriers": "on or beside the defect", "lowest_of_the_charges_tried_at_fermi_levels": "above 3.40 eV and below 4.18 eV", "formation_energy_in_r2scan_ev": 8.04, "bonds_of_the_added_C": "O at 1.48, La at 2.34, La at 2.41, La at 2.49, La at 2.56 Å", "new_bonds_between_anions": ["O62–C105 at 1.47 Å"], "unpaired_electrons_tried_in_either_method": [0, 2], "starts": {"HSE06": 1, "r²SCAN": 22}, "largest_force_ev_per_angstrom": 0.025, "relaxed_positions_of_atoms_that_moved_over_0.15_angstrom": {"Al4": [5.6, 1.25, 2.41], "Al8": [9.4, 5.43, 4.67], "Al10": [11.58, 5.79, 6.39], "Al12": [5.7, 7.94, 10.45], "Al14": [11.79, 6.52, 3.38], "Al16": [7.35, 5.42, 10.76], "Al21": [2.56, 9.27, 10.18], "La22": [2.23, 1.12, 4.06], "La23": [10.44, 4.55, 9.38], "La26": [9.69, 6.95, 0.95], "La27": [9.05, 2.66, 6.1], "La28": [1.59, 6.16, 11.47], "La29": [11.45, 3.53, 2.07], "La30": [7.46, 3.63, 2.5], "La31": [2.92, 5.4, 3.75], "La32": [8.28, 7.07, 7.6], "La42": [11.57, 8.5, 8.97], "O43": [11.37, 2.58, 8.47], "O48": [9.46, 2.33, 2.76], "O51": [6.91, 2.54, 7.26], "O52": [4.01, 8.36, 10.55], "O58": [11.27, 0.77, 10.99], "O60": [3.45, 6.97, 1.71], "O61": [8.71, 4.5, 7.62], "O62": [12.23, 4.17, 11.14], "O66": [7.98, 4.39, 4.65], "O67": [2.15, 5.54, 9.13], "O68": [7.02, 3.91, 9.86], "O69": [1.09, 1.96, 2.13], "O70": [12.7, 1.26, 5.96], "O72": [1.14, 8.36, 10.66], "O74": [5.6, 6.21, -0.3], "O76": [5.39, 5.2, 2.58], "O77": [1.15, 5.31, 6.49], "O78": [2.42, 10.64, 0.08], "O79": [8.32, 10.9, 4.04], "O82": [10.44, 9.13, 11.04], "O84": [10.6, 4.52, 5.65], "O86": [10.23, 5.6, 3.14], "O91": [7.88, 5.36, 1.11], "O93": [5.9, 5.26, 7.73], "O94": [3.9, 1.07, 2.18], "O96": [6.4, 8.1, 8.88], "O98": [8.59, 6.29, 9.92], "O100": [4.74, 5.61, 5.24], "O103": [12.92, 5.32, 2.79], "O104": [6.15, 2.0, 3.89], "C105": [11.33, 5.28, 11.5]}}, {"charge": "−1", "unpaired_electrons": 1, "carriers": "on or beside the defect", "formation_energy_in_r2scan_ev": 11.63, "correction_included_in_hse06_ev": 0.14, "bonds_of_the_added_C": "La at 2.28, La at 2.45, La at 2.50, La at 2.84 Å", "atoms_with_most_spin": [{"atom": "C105", "spin": 0.75}, {"atom": "La26", "spin": 0.12, "from_the_added_atom_angstrom": 2.3, "bonds": "C at 2.28, O at 2.40, O at 2.49, O at 2.57, O at 2.66, O at 2.67, O at 2.77 Å"}], "unpaired_electrons_tried_in_either_method": [1], "starts": {"HSE06": 1, "r²SCAN": 17}, "largest_force_ev_per_angstrom": 0.013, "relaxed_positions_of_atoms_that_moved_over_0.15_angstrom": {"Al12": [5.68, 7.98, 10.43], "Al16": [7.34, 5.48, 10.61], "Al21": [2.52, 9.24, 10.22], "La23": [10.23, 4.56, 9.25], "La26": [9.62, 7.03, 0.92], "La29": [11.58, 3.43, 1.98], "La30": [7.49, 3.72, 2.36], "La37": [4.07, 9.58, 1.53], "La40": [1.23, 3.13, 7.33], "O43": [11.43, 2.63, 8.77], "O51": [6.91, 2.55, 7.08], "O52": [4.01, 8.4, 10.57], "O55": [2.89, 3.28, 4.44], "O58": [11.27, 0.72, 11.1], "O60": [3.48, 6.97, 1.71], "O61": [8.63, 4.76, 7.47], "O62": [13.16, 3.56, 11.63], "O66": [7.86, 4.44, 4.53], "O68": [7.1, 3.95, 9.7], "O72": [1.12, 8.29, 10.67], "O74": [5.61, 6.25, -0.38], "O76": [5.48, 5.24, 2.51], "O78": [2.38, 10.61, 0.13], "O82": [10.36, 9.11, 11.02], "O84": [10.59, 4.47, 5.56], "O88": [9.59, 8.98, 7.78], "O91": [7.86, 5.4, 0.95], "O95": [3.58, 4.56, 0.4], "O96": [6.38, 8.14, 8.87], "O98": [8.56, 6.42, 9.83], "C105": [11.18, 5.44, 11.33]}}, {"charge": "−2", "unpaired_electrons": 0, "lowest_of_the_charges_tried_at_fermi_levels": "above 4.18 eV", "formation_energy_in_r2scan_ev": 14.75, "correction_included_in_hse06_ev": 0.4, "bonds_of_the_added_C": "La at 2.29, La at 2.29, La at 2.31, La at 2.52 Å", "unpaired_electrons_tried_in_either_method": [0], "starts": {"HSE06": 1, "r²SCAN": 11}, "largest_force_ev_per_angstrom": 0.022, "relaxed_positions_of_atoms_that_moved_over_0.15_angstrom": {"Al3": [4.75, 5.78, 1.1], "La23": [10.41, 4.57, 9.49], "La28": [1.34, 5.96, 11.31], "La35": [6.4, 7.02, 3.82], "La42": [11.56, 8.25, 9.17], "O57": [4.65, 8.89, 3.98], "O60": [3.96, 7.01, 2.06], "O61": [8.23, 5.17, 8.54], "O62": [12.97, 3.52, 11.56], "O67": [2.12, 5.4, 8.96], "O76": [6.07, 5.36, 2.18], "O85": [10.69, 6.29, 7.77], "O91": [8.52, 4.67, 0.12], "O93": [5.64, 5.09, 7.46], "O95": [3.53, 4.58, 0.7], "C105": [11.27, 6.29, 10.72]}}]}